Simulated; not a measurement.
{"formula": "W2NiPt8", "space_group": "C2/m", "property": "Bader charges", "method": {"name": "r²SCAN, with Bader's analysis of the density", "program": "our DFT code", "known_error": "In our tests on over 100 crystals, our DFT code's and VASP's mean charges of an element differed by 0.01 e in the median, and by about 0.3 e at most, in perchlorates, where our DFT code's match a calculation with all the electrons."}, "notes": ["Sites are numbered by element in the order of the structure's list, and are given only where an element's atoms differ by 0.05 e or more.", "A Bader charge is not an oxidation state: in a salt it's usually smaller, and in an alloy it also counts how the atoms share the space.", "Our own script averages the atoms' charges, and gives any maximum of the density on a bond between two like atoms of a non-metal or metalloid to those atoms.", "Electrons between the atoms, as in an electride, count as an atom's unless the density has a maximum there.", "The values leave out spin–orbit coupling.", "The remaining notes are on the crystal's structure and ground state.", "r²SCAN can give a metal moments that are too large, or that the real one lacks, and can choose the wrong order."], "values": {"mean_charges_e": {"W": 1.24, "Ni": 0.49, "Pt": -0.37}, "charges_of_unlike_sites_e": {"Pt1": -0.42, "Pt2": -0.36, "Pt3": -0.41, "Pt4": -0.29}, "mean_basin_volumes_Å3": {"W": 12.6, "Ni": 10.5, "Pt": 16.1}}, "structure": {"cell": {"a": 14.068, "b": 3.907, "c": 6.197, "beta": 104.77}, "sites": [["W", "4i", 0.2739, 0, 0.3592], ["Ni", "2a", 0, 0, 0], ["Pt", "4i", 0.0955, 0, 0.4547], ["Pt", "4i", 0.1803, 0, 0.9168], ["Pt", "4i", 0.3594, 0, 0.8072], ["Pt", "4i", 0.4534, 0, 0.2664]], "relaxed_in": "r²SCAN", "starting_structure": "a calculated one from the Alexandria database"}, "ground_state": {"method": "r²SCAN", "program": "our DFT code", "energy_above_hull_meV_per_atom": 63, "magnetic_order": "ferromagnetic"}, "run_times": {"this_property": ["Our DFT code, r²SCAN single point with Bader charges (11 atoms, 588 k-points, spin-polarised): 54 s on 16 vCPUs (AMD EPYC)."]}}